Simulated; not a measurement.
{"formula": "TmNiAl4", "space_group": "Cmcm", "property": "barrier to an atom's migration", "of": {"atom": "Al", "mechanism": "interstitial", "path": "the easiest"}, "method": {"name": "r²SCAN in a supercell, on paths from nudged elastic bands in the learned potential PET-OMat", "program": "Our DFT code, with UPET 0.3.1 and ASE 3.30 for the paths", "known_error": ""}, "notes": ["The barrier is the least energy, above the lowest form of one isolated interstitial, at which the hops that were found join into an endless path. The energy to make the interstitial, its binding to other defects, and zero-point motion are left out.", "The supercell has 72 atoms and repeats every 11.7 Å, with the crystal's lattice held. The interstitial is neutral, since the crystal is a metal.", "The potential's own figures and the hops' lengths come from structures that the learned potential PET-OMat relaxed and DFT didn't. The potential was trained on PBE.", "Within one search, any second potential only recalculates the energies, with no atom moved, and its figures aren't given here.", "An element's sites are numbered in the order in which the structure lists them.", "The search follows a limited number of forms and hops, and can miss a lower path.", "Fixed settings of the search for hops, unless a run says otherwise: BFGS relaxes the defect's forms to 0.015 eV/Å or for 150 steps, whichever comes first. Each hop is first relaxed halfway along, in up to 5 of the roomiest ways past the atoms in between. Only hops that may bear on a barrier, and a few more, get a band, by one of those ways. Another way gets one only if its middle lies below that band's top, so a lower way can be missed. A band starts with 5 to 9 images between its ends, and has springs of 1 eV/Å² and the improved tangent. FIRE moves it to 0.3 eV/Å or for 25 steps, and then, with its top image climbing and looser limits for the others, to 0.04 eV/Å or for 80 steps. A band that passes a resting place is split there. A top image that hasn't settled is then moved on its own, by BFGS. A hop is given up if its ends relax to other places, if over 0.12 eV/Å is left on its top image, or if an atom jumps over 2.2 Å between images. In a larger cell BFGS relaxes each form and saddle to 0.01 eV/Å or for 110 steps, with a saddle kept from moving along its unstable mode, or along its band if none is found. It counts as lost there if its fastest atom's distance to one of its 4 nearest neighbours changes by over 0.3 Å. Any band still running 120 minutes into the search is stopped, and so is any relaxation at 180 minutes.", "Fixed settings of the denser bands in PET-OMat: up to 12 hops that still have no saddle, and may decide the easiest path or the barrier that was asked for, get such bands from two starts, and keep the lower. Those have 7 to 35 images between their ends, whatever number the run has set, and springs of 5 eV/Å². FIRE moves them whole for up to 250 steps, and only then do their top images climb, by BFGS. They are given up 220 minutes into the search, and in this potential the search's other two limits on time are 180 minutes longer than usual.", "Fixed settings of DFT's correction of a hop: it takes up to 10 quasi-Newton steps, which start from the potential's force constants and move no atom over 0.2 Å. They end once the next is predicted to change the energy by under 0.02 eV, or 0.06 after the last that is allowed, and that change is added. A saddle whose first forces reach 0.15 eV/Å (rms) is also tested by a step off it, if any step is left.", "The remaining notes are on the crystal's structure and ground state.", "Tm is calculated as trivalent, with its 4f electrons held in the core, so their moment and levels are left out. Its PAW file is pslibrary's, regenerated with an added f projector that was set by agreement with VASP."], "caution": "Some of these results are doubtful; see the notes after them.", "values": {"barrier_eV": 0.17, "path_crosses_the_crystal": "in the ac plane", "hops_calculated_in_DFT": [{"between": "form A and form B", "atoms_move_by_Å": [1.24, 1.18, 1.1], "saddle_above_the_lowest_form_eV": 0.17}, {"between": "form A and form C", "atoms_move_by_Å": [1.24, 0.86], "saddle_above_the_lowest_form_eV": 0.2}, {"between": "form B and form C", "length_Å": 1.18, "direction": "in the bc plane", "saddle_above_the_lowest_form_eV": 0.2}], "energy_above_the_lowest_form_eV": {"form A": 0.0, "form B": 0.16, "form C": 0.2}, "neighbours_of_the_atom_that_moves_farthest": {"at_the_limiting_saddle": "1 Ni at 2.29 Å and 5 Al at 2.49 to 2.79 Å", "nearest_other_atom_there": "Tm at 2.96 Å", "nearest_Ni_there_had_they_not_moved": "2.28 Å"}, "by_the_learned_potential_alone": {"barrier_without_size_correction_eV": null, "energies_along_the_limiting_hop_without_size_correction_eV": [0.0, 0.03, 0.09, 0.16, 0.22, 0.23, 0.22], "limiting_hop_bows_by_Å": 0.0}}, "structure": {"cell": {"a": 4.009, "b": 15.171, "c": 6.586}, "sites": [["Tm", "4c", 0, 0.3802, 0.25], ["Ni", "4c", 0, 0.7276, 0.25], ["Al", "4a", 0, 0, 0], ["Al", "4c", 0, 0.5758, 0.25], ["Al", "8f", 0, 0.1882, 0.0534]], "relaxed_in": "r²SCAN", "starting_structure": "a calculated one from the Materials Project"}, "ground_state": {"method": "r²SCAN", "program": "our DFT code", "energy_above_hull_meV_per_atom": 1, "magnetic_order_without_4f_moments": "none"}, "notes_on_the_results": {"notes": ["As the potential relaxes it in this supercell, without DFT, the interstitial can rest in several forms. Form A is a pair of Al atoms 2.42 Å apart, in place of one on a site of Al2. Form B, which is 0.22 eV higher, is a pair of Al atoms 2.39 Å apart, in place of one on a site of Al1. Form C, which is 0.25 eV higher, is at (0.00, 0.04, 0.25), with 6 Al at 2.42 to 2.70 Å and 2 Tm at 3.03 Å. Form D, which is 0.28 eV higher, is a pair of Al atoms 2.32 Å apart, in place of one on a site of Al2.", "For the lowest interstitial, 1 of the other forms and the other saddles, DFT's energy is that of a structure which the potential relaxed and DFT didn't, since DFT's forces on it were already small.", "The barrier isn't corrected for the strain between the defect and its periodic copies, which is often worth 0.1 eV. The potential's correction, from a cell of 288 atoms (17.8 Å), wasn't applied, since its energies shift there against each other by up to 0.21 eV, which is more than strain would explain, so the cell's size may matter more than usual. The potential's own barrier is about the same in both cells, at 0.23 and 0.20 eV.", "On the potential's interstitial and saddle, r²SCAN found forces of 0.06 eV/Å (rms). Relaxing the saddle in r²SCAN moved atoms by up to 0.17 Å. That took 1 step for the saddle.", "Of 40 candidate hops, the potential has a finished band for 22. The search dropped 12 of the 40 beforehand, for lying over about 5 eV halfway or for sliding to another resting place. With no correction for the cell's size, it has the limiting hop's top at 0.23 eV. The lowest hops that this calculation left to the potential are one from form D to form D, in which 3 atoms move together, by 2.07, 1.18 and 1.18 Å, with its top at 0.83 eV; one from form D to form D, in which 4 atoms move, but not in step, by 2.26, 2.26, 1.18 and 1.18 Å, at 0.83 eV; one from form D to form D, in which 4 atoms move together, by 2.26, 2.26, 1.18 and 1.18 Å, at 0.83 eV. Those with no finished band include one from form B to form C, in which 3 atoms move, by 4.14, 2.24 and 1.18 Å, whose roughly relaxed middle lies at 0.48 eV.", "Joining hops into one network in all three directions takes 2.36 eV, by a calculation that rests partly on structures which only the potential relaxed.", "The potential's own barrier has no value, since the interstitial's forms shift against each other by 0.23 eV between supercells of 72 and 288 atoms. Taken as they stand, its energies give 0.23 eV in this supercell."]}, "run_times": {"this_property": ["The learned potential PET-OMat, relaxations and nudged elastic bands for an interstitial's hops, then single points of the smaller cell in MACE-MPA-0 (73 atoms, at least 22 paths, minima and saddles relaxed again with 289 atoms): 74 min on 16 vCPUs (AMD EPYC).", "The learned potential PET-OMat, finite-difference Hessian to precondition DFT's steps, 6 runs (73 atoms): 34 to 49 s each on 4 vCPUs (AMD EPYC), summing to 4.3 min.", "Our DFT code, r²SCAN single point, 8 runs (73 atoms, 48 k-points): 40 s to 1.9 min each on 16 vCPUs, summing to 10 min.", "Together these used 23 vCPU-hours."]}}